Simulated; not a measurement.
{"formula": "C18H12FNO3", "space_group": "P-1", "property": "band gap", "method": {"name": "HSE06, without phonons or spin–orbit coupling, but for the values that name the coupling", "program": "dft", "known_error": ""}, "notes": ["Coordinates of k are in the reciprocal axes of the conventional cell."], "caution": "The crystal's structure or ground state is in some doubt; see the notes after the results.", "structure": {"cell": {"a": 7.247, "b": 8.022, "c": 11.932, "alpha": 91.72, "beta": 107.45, "gamma": 105.52}, "sites": [["C", "2i", -0.0053, 0.3483, 0.1087], ["C", "2i", 0.1059, 0.7801, 0.9888], ["C", "2i", 0.1158, 0.5575, 0.8524], ["C", "2i", 0.2353, 0.8204, 0.636], ["C", "2i", 0.2338, 0.9573, 0.7099], ["C", "2i", 0.2424, 0.1195, 0.6707], ["C", "2i", 0.2468, 0.8451, 0.5232], ["C", "2i", 0.2566, 0.0076, 0.4836], ["C", "2i", 0.2542, 0.1456, 0.5577], ["C", "2i", 0.2611, 0.032, 0.3616], ["C", "2i", 0.2582, 0.3172, 0.5161], ["C", "2i", 0.2727, 0.2269, 0.1987], ["C", "2i", 0.2746, 0.204, 0.3231], ["C", "2i", 0.2738, 0.3381, 0.3953], ["C", "2i", 0.3135, 0.8225, 0.0415], ["C", "2i", 0.3235, 0.5964, 0.9068], ["C", "2i", 0.3117, 0.5246, 0.2491], ["C", "2i", 0.4192, 0.7311, 0.9979], ["H", "2i", 0.0193, 0.8448, 0.0252], ["H", "2i", 0.0426, 0.4557, 0.7782], ["H", "2i", 0.1719, 0.1105, 0.1402], ["H", "2i", 0.225, 0.6926, 0.6649], ["H", "2i", 0.2234, 0.9368, 0.7976], ["H", "2i", 0.2357, 0.2259, 0.726], ["H", "2i", 0.2461, 0.7378, 0.4656], ["H", "2i", 0.2664, 0.6408, 0.2261], ["H", "2i", 0.3905, 0.9208, 0.1174], ["H", "2i", 0.4109, 0.5239, 0.8782], ["H", "2i", 0.4228, 0.242, 0.1907], ["H", "2i", 0.4738, 0.548, 0.2668], ["O", "2i", 0.2491, 0.9091, 0.2926], ["O", "2i", 0.2503, 0.4395, 0.5763], ["O", "2i", 0.2805, 0.4974, 0.3651], ["N", "2i", 0.2053, 0.3797, 0.1621], ["F", "2i", 0.3768, 0.2262, 0.953]], "relaxed_in": "r²SCAN+rVV10", "starting_structure": "a measured one from the Crystallography Open Database"}, "values": {"band_gap_eV": 1.96, "gap_type": "indirect", "valence_top_at": "zone-boundary point k = (0.5, −0.5, 0)", "conduction_bottom_at": "zone-boundary point k = (0.5, 0, −0.5)", "least_direct_gap_eV": 2.02, "least_direct_gap_at": "zone-boundary point k = (0.5, 0, −0.5)", "band_gap_with_spin_orbit_eV": 1.96}, "ground_state": {"method": "r²SCAN+rVV10", "program": "dft", "energy_above_hull_meV_per_atom": 281, "band_gap_eV": 1.12, "magnetic_order": "none"}, "notes_on_the_results": {"notes": ["Spin–orbit coupling doesn't change the gap in r²SCAN on this structure, and so is taken not to change HSE06's.", "The remaining notes are on the crystal's structure and ground state.", "The crystal's relaxation moved far from the starting structure.", "Its volume ends 8% smaller than in the measured structure from which it began. The calculation leaves out thermal and zero-point expansion."]}, "run_times": {"this_property": ["HSE06 single point with band energies (70 atoms, 18 k-points, bands at 6 k-points): 56 s on 32 vCPUs (Intel Xeon).", "r²SCAN single point, 2 runs (70 atoms): 13 s (18 k-points) and 43 s (75 k-points) on 16 vCPUs (Intel Xeon).", "r²SCAN single point with band energies, 2 runs (70 atoms, 18 k-points): 43 s (bands at 96 k-points) and 46 s (bands at 67 k-points) on 16 vCPUs (Intel Xeon).", "r²SCAN+SOC single point with band energies (70 atoms, 18 k-points, with a search for the band edges over many further k-points): 58 s on 16 vCPUs (Intel Xeon).", "Together these used 84 vCPU-minutes.", "Of these, the runs added for a study of the band edges with spin–orbit coupling (methods run: r²SCAN, r²SCAN+SOC) used 54 vCPU-minutes.", "A calculation may also rest on runs that weren't added for it."]}}